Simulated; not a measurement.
{"formula": "Sc3Cu", "space_group": "Cmcm", "property": "relaxed structure and formation energy", "method": {"name": "r²SCAN", "program": "dft", "known_error": "On alloys and other crystals with few anions or none in our tests, it missed measured formation enthalpies by 0.05 eV per atom and volumes by 1.5% on average. Its competing phases and elements may have used any of our builds. Put on one zero, their energies agreed within 0.13 meV per atom in nine of ten, but about one magnetic run in fifty ended in another state."}, "notes": ["A learned potential took the relaxation's first steps, and DFT finished it. No distortion of lower symmetry was looked for, except any that an order of spins or orbitals brings, so the crystal may be unstable against one.", "The hull is built from a list of measured and predicted phases of these elements, in the same method. Most of those were relaxed by a learned potential and then loosely by DFT, which in a few left the potential's cell as it was.", "In our tests the cohesive energies of 22 transition metals missed by 0.4 eV per atom on average, and a compound carries its elements' errors in proportion.", "The states at the Fermi level are averaged over about 0.1 eV.", "A label such as Sc1 counts that element's sites, in the structure's order.", "The formation energy is relative to hcp Sc (ferromagnetic in r²SCAN, unlike the real metal; the moments lower that metal by about 40 meV per Sc atom) and fcc Cu."], "caution": "Some of these results are doubtful; see the notes after them.", "structure": {"cell": {"a": 3.345, "b": 11.47, "c": 8.875}, "sites": [["Sc", "4c", 0, 0.0645, 0.25], ["Sc", "8f", 0, 0.3642, 0.0603], ["Cu", "4c", 0, 0.7515, 0.25]], "relaxed_in": "r²SCAN", "before_relaxation": {"source": "a calculated one from the Alexandria database", "space_group": "Cmcm", "cell": {"a": 3.325, "b": 11.624, "c": 8.787}, "sites": [["Sc", "4c", 0, 0.057, 0.25], ["Sc", "8f", 0, 0.3667, 0.0578], ["Cu", "4c", 0, 0.7486, 0.25]]}}, "values": {"formation_energy_eV_per_atom": -0.105, "energy_above_hull_meV_per_atom": 49, "cohesive_energy_eV_per_atom": 4.1, "band_gap_eV": 0.0, "states_at_fermi_level_per_eV_per_atom": 0.86, "unenhanced_sommerfeld_coefficient_mJ_per_K2_per_mol_of_atoms": 2.04, "density_g_per_cm3": 3.87, "volume_Å3_per_atom": 21.28, "magnetic_order": "ferromagnetic", "kind_of_order_is_decided_in_this_method": false, "net_moment_μB_per_formula_unit": 1.28, "dimensions_of_bonding": 3, "is_polar": false, "nearest_neighbours_Å": {"Sc–Cu": 2.7}, "neighbours": {"Sc1": "2 Cu at 2.72 Å (76° apart) and 10 Sc (4 at 3.30, 4 at 3.32 and 2 at 3.34 Å)", "Sc2": "3 Cu (2 at 2.70 and 1 at 3.06 Å, the nearest two 76° apart) and 10 Sc at 3.29 to 3.37 Å", "Cu": "8 Sc (4 at 2.70, 2 at 2.72 and 2 at 3.06 Å)"}, "shortest_distances_of_other_pairs_Å": {"Cu–Cu": 3.34}, "lowest_mixture_of_other_formulas": [{"formula": "Sc2Cu", "space_group": "Pnma", "share_of_atoms": 0.75, "formation_energy_eV_per_atom": -0.205, "structure_is_by_analogy": true}, {"formula": "Sc", "share_of_atoms": 0.25}], "energy_above_that_mixture_meV_per_atom": 49}, "notes_on_the_results": {"notes": ["Another structure of this formula, one from Alexandria in space group Pnma, lies 29 meV per atom below the crystal. That structure has a formation energy of −0.134 eV per atom and 20.9 Å³ per atom, and is listed with 16 atoms in its primitive cell. On its own mesh of k-points, that structure's gap is zero in r²SCAN.", "The magnetic order is undecided, since the lowest states are too close to rank with confidence. DFT often gives a metal weak moments that the real one lacks, so this one's may not be real."]}, "run_times": {"relaxation_and_ground_state": ["The learned potential PET-MAD, first guess at the structure, which DFT may not use (8 atoms): 12 s on 4 vCPUs (AMD EPYC).", "r²SCAN single point, 7 runs (8 atoms): from 10 s (180 k-points, light settings) to 45 s (180 k-points, spin-polarised, light settings) on 4 vCPUs, summing to 4.0 min.", "r²SCAN single point, 14 runs (spin-polarised): from 17 s to 60 s (both of those: 16 atoms, 96 k-points, light settings) on 16 vCPUs, summing to 7.7 min.", "r²SCAN relaxation, 6 runs (spin-polarised): from 23 s (8 atoms, 288 k-points, 5 steps) to 2.3 min (16 atoms, 160 k-points, 7 steps) on 16 vCPUs (AMD EPYC), summing to 6.6 min.", "r²SCAN single point with band energies (8 atoms, 640 k-points, bands at 242 k-points, spin-polarised): 29 s on 16 vCPUs (AMD EPYC).", "Together these used 4.2 vCPU-hours."]}}